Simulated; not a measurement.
{"formula": "In", "space_group": "I4/mmm", "property": "the elastic constants, and the bulk, shear and Young's moduli", "method": {"name": "small strains, starting from the crystal as relaxed in optB86b-vdW", "program": "VASP 6.6.1", "run_in": "optB86b-vdW", "as_run": ["VASP strained the relaxed crystal, in optB86b-vdW."], "in_general": "The cell is strained slightly along each independent direction, its atoms are relaxed, and the elastic constants are read from the stresses, in the ground state's own method and magnetic order. The moduli are Hill's means for a dense polycrystal at 0 K. They say how a perfect crystal gives at first, and nothing of when it yields or breaks. Our DFT code, VASP or ABINIT gives the forces and stresses, and our own scripts fit the constants to them. Outside our DFT code they also relax the atoms, and they correct VASP's stress for its cutoff."}, "notes": ["VASP strained the relaxed crystal, in optB86b-vdW."], "caution": "Some of these results are doubtful; see the notes after them.", "structure": {"cell": {"a": 3.192, "c": 5.207}, "sites": [["In", "2a", 0, 0, 0]], "relaxed_in": "optB86b-vdW", "starting_structure": "a measured one from the Crystallography Open Database"}, "values": {"bulk_modulus_in_GPa": 40, "shear_modulus_in_GPa": 8, "Young's_modulus_in_GPa": 22}, "notes_on_the_results": {"notes": ["Elastic constants in GPa (atoms relaxed under strains of about 2%, x along a and y in the plane of a and b): C₁₁ = 66.4, C₁₂ = 22.8, C₁₃ = 33.6, C₃₃ = 45.8, C₄₄ = 5.2, C₆₆ = 5.2.", "A polycrystal, by Hill's mean: bulk modulus 39.6 GPa, shear modulus 7.8 GPa, Young's modulus 22.0 GPa, Poisson's ratio 0.41. The crystal is so anisotropic that the mean is only a rough guide, since Reuss's and Voigt's bounds put the shear modulus between 6.6 and 9.0 GPa."]}, "run_times": {"this_calculation": ["The learned potential PET-OMat, finite-difference Hessian to precondition DFT's relaxation, 4 runs (1 atom): 1 s each on 4 vCPUs (AMD EPYC), summing to 4 s.", "VASP, optB86b-vdW relaxation in a fixed cell for the elastic constants, 4 runs (1 atom, 26×26×26 k-mesh, 1 step): 81 s to 3.7 min each on 16 vCPUs (AMD EPYC), summing to 9.9 min.", "Together these used 2.6 vCPU-hours."]}}